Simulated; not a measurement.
{"formula": "SrMgPdSn2", "space_group": "P4/nmm", "property": "Bader charges", "method": {"name": "r²SCAN, with Bader's analysis of the density", "program": "our DFT code", "known_error": "In our tests on over 100 crystals, our DFT code's and VASP's mean charges of an element differed by 0.01 e in the median, and by about 0.3 e at most, in perchlorates, where our DFT code's match a calculation with all the electrons."}, "notes": ["Sites are numbered by element in the order of the structure's list, and are given only where an element's atoms differ by 0.05 e or more.", "A Bader charge is not an oxidation state: in a salt it's usually smaller, and in an alloy it also counts how the atoms share the space.", "Our own script averages the atoms' charges, and gives any maximum of the density on a bond between two like atoms of a non-metal or metalloid to those atoms.", "Electrons between the atoms, as in an electride, count as an atom's unless the density has a maximum there.", "The values leave out spin–orbit coupling."], "structure": {"origin_choice": 2, "cell": {"a": 4.652, "c": 11.728}, "sites": [["Sr", "2c", 0.25, 0.25, 0.2649], ["Mg", "2a", 0.75, 0.25, 0], ["Pd", "2c", 0.25, 0.25, 0.6194], ["Sn", "2b", 0.75, 0.25, 0.5], ["Sn", "2c", 0.25, 0.25, 0.8466]], "relaxed_in": "r²SCAN", "starting_structure": "a calculated one from the Open Quantum Materials Database"}, "values": {"mean_charges_e": {"Sr": 1.41, "Mg": 1.42, "Pd": -0.97, "Sn": -0.93}, "charges_of_unlike_sites_e": {"Sn1": 0.18, "Sn2": -2.03}, "mean_basin_volumes_Å3": {"Sr": 20.6, "Mg": 8.6, "Pd": 24.9, "Sn": 36.4}}, "ground_state": {"method": "r²SCAN", "program": "our DFT code", "energy_above_hull_meV_per_atom": 8, "magnetic_order": "none"}, "run_times": {"this_property": ["Our DFT code, r²SCAN single point with Bader charges (10 atoms, 384 k-points): 27 s on 4 vCPUs (AMD EPYC)."]}}